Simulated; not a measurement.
{"formula": "Rb2LiRhBr6", "space_group": "P-3m1", "property": "refractive index and optical absorption", "method": {"name": "r²SCAN+rVV10 by independent particles, moved to HSE06's gap, without excitons, local fields, phonons or spin–orbit coupling", "program": "dft", "known_error": "In our tests on 54 crystals with direct gaps over 1.2 eV, it missed the refractive index measured below the gap by 3% on average, while Abbe numbers were about a quarter too high, and absorption near the edge was often only half the measured."}, "notes": ["If this gap lies between the filled and the empty d levels of Rh, excitations within that shell can absorb light far below it.", "The onsets share the error of HSE06's gap. In our tests on 13 compounds of Ru, Rh or Os without moments, to which it gave under 2.3 eV, HSE06's gap was always wider than the measured one, by 0.35 eV on average.", "The remaining notes are on the crystal's structure and ground state.", "The crystal lies 6 meV per atom above another structure of this formula, one from our own calculations in space group Pnnm.", "In our tests on compounds of Rh, Ir, Pd, Pt or Au with oxygen or a halogen, the gap in r²SCAN+rVV10 was typically 30 to 50% narrower than HSE06's, which may itself be too wide."], "structure": {"cell": {"a": 7.266, "c": 6.295}, "sites": [["Rb", "2d", "1/3", "2/3", 0.2701], ["Li", "1a", 0, 0, 0], ["Rh", "1b", 0, 0, 0.5], ["Br", "6i", 0.1623, 0.8377, 0.7295]], "relaxed_in": "r²SCAN+rVV10", "starting_structure": "a calculated one, made by putting other elements into a structure from the Materials Project or the Crystallography Open Database and relaxing it with the learned potential PET-OMat"}, "values": {"refractive_index_at_long_wavelengths": 1.95, "electronic_permittivity": 3.81, "refractive_index_at_589_nm": 2.04, "refractive_index_at_589_nm_by_polarisation": {"across c": 2.05, "along c": 2.02}, "birefringence_at_long_wavelengths": 0.02, "birefringence_at_589_nm": 0.032, "abbe_number": 13, "onset_of_direct_absorption_at_1_per_μm_eV": 3.07, "onset_above_band_gap_eV": 0.24, "onset_of_direct_absorption_at_10_per_μm_eV": 3.75, "direct_absorption_at_589_nm_per_μm": 0, "efficiency_of_an_ideal_solar_cell_0.5_μm_thick_by_direct_absorption_percent": 3.9}, "ground_state": {"method": "r²SCAN+rVV10", "program": "dft", "energy_above_hull_meV_per_atom": 6, "magnetic_order": "none"}, "notes_on_the_results": {"notes": ["Every transition is moved up by 1.18 eV, which makes the least direct gap 2.89 eV, as in HSE06. The band gap in HSE06 is 2.83 eV, and without phonons nothing is absorbed between the two.", "The transition across r²SCAN+rVV10's least direct gap, at L, is forbidden or nearly so: its Kane energy 2|p|²/m is under 0.01 eV. The first transition at that point whose mean Kane energy is 1 eV or more lies 1.74 eV higher.", "The polarisations' onsets lie close together: their spread, from where one reaches 1 per μm to where all do, is 0.06 eV.", "Up to 10 eV, the mean ε₂, smoothed by 0.1 eV, has peaks of 4.8 at 4.4 eV and 4.6 at 6.2 eV.", "Sunlight (AM1.5G) offers 2.9 mA/cm² above the band gap of 2.83 eV, of which a film 500 nm thick on a mirror, with no reflection at its front, absorbs 1.7 by direct transitions. With only the radiative loss of a perfect absorber with that gap, a film's efficiency would be 3.9%."]}, "run_times": {"this_property": ["HSE06 single point with band energies (10 atoms, 48 k-points, bands at 1 k-point): 15 s on 16 vCPUs (AMD EPYC).", "r²SCAN+rVV10 single point with independent-particle optics (10 atoms, 80 k-points, 97 bands, k·p interpolation between the k-points): 33 s on 4 vCPUs (Intel Xeon).", "r²SCAN+rVV10 single point with independent-particle optics (10 atoms, 80 k-points, 1 k-point for the optics, 24 empty bands): 18 s on 4 vCPUs (Intel Xeon).", "Together these used 7.4 vCPU-minutes."]}}